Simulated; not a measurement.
{"formula": "Cu6SnWS8", "space_group": "F-43m", "property": "Mössbauer parameters", "of": {"nucleus": "119Sn"}, "method": {"name": "r²SCAN", "program": "dft", "known_error": "In our tests its isomer shifts missed 27 measured ones by 0.12 mm/s on average, and its splittings were typically a quarter off, and too large for tin(II)."}, "notes": ["The parameters are for atoms at rest. Velocities are for the γ ray of 23.87 keV.", "The isomer shift is against CaSnO₃ or SnO₂, from the density at the nucleus by a straight line that is fitted to the measured shifts of 27 sites. How well it ranks similar crystals hasn't been tested.", "The values leave out spin–orbit coupling.", "The remaining notes are on the crystal's structure and ground state.", "r²SCAN puts Cu's and Ag's filled d levels too high, so such a compound's gap is typically 0.6 to 1.1 eV too narrow, and can close."], "caution": "The crystal's structure or ground state is in some doubt; see the notes after the results.", "structure": {"cell": {"a": 10.808}, "sites": [["Cu", "24f", 0.2515, 0, 0], ["Sn", "4c", 0.25, 0.25, 0.25], ["W", "4a", 0, 0, 0], ["S", "16e", 0.3803, 0.3803, 0.3803], ["S", "16e", 0.8795, 0.8795, 0.8795]], "relaxed_in": "r²SCAN", "starting_structure": "a calculated one from the Materials Cloud three-dimensional crystals database, as copied in the data set Massive Atomic Diversity"}, "values": {"sites": {"Sn": {"isomer_shift_mm_per_s": 1.61, "quadrupole_splitting_mm_per_s": 0}}}, "ground_state": {"method": "r²SCAN", "program": "dft", "energy_above_hull_meV_per_atom": 0, "magnetic_order": "none"}, "notes_on_the_results": {"notes": ["By Löwdin's projections, Sn's valence shell holds 1.24 s and 1.96 p electrons. These counts move charge from anions to cations, so they compare only between sites with like neighbours, and to about 0.03 electron. In a few test crystals an s electron was worth about +3.6 mm/s of shift, and a p electron −0.4.", "The remaining notes are on the crystal's structure and ground state.", "Learned potentials relaxed some other structures of this formula and put them higher, and DFT didn't calculate them, so one may still be lower."]}, "run_times": {"this_property": ["r²SCAN single point with electric field gradients (16 atoms, 5×5×5 k-mesh): 11 s on 4 vCPUs (AMD EPYC).", "r²SCAN single point (16 atoms, 5×5×5 k-mesh): 19 s on 4 vCPUs (AMD EPYC).", "Together these used 2.0 vCPU-minutes."]}}